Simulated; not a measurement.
{"formula": "Sr4YbF10", "space_group": "I4/mmm", "property": "relaxed structure and formation energy", "method": {"name": "r²SCAN", "program": "dft", "known_error": "On oxides and halides in our tests, it missed measured formation enthalpies by 0.07 eV per atom and volumes by 1% on average. Its competing phases and elements may have used any of our builds. Put on one zero, their energies agreed within 0.13 meV per atom in nine of ten, but about one magnetic run in fifty ended in another state."}, "notes": ["A learned potential took the relaxation's first steps, and DFT finished it. No distortion of lower symmetry was looked for, except any that an order of spins or orbitals brings, so the crystal may be unstable against one.", "The values with spin–orbit coupling rest on a further run, with no atom moved. All the others leave it out.", "The hull is built from a list of measured and predicted phases of these elements, in the same method. Most of those were relaxed by a learned potential and then loosely by DFT, which in a few left the potential's cell as it was.", "A label such as Sr1 counts that element's sites, in the structure's order.", "The formation energy is relative to fcc Sr (ferromagnetic in r²SCAN, unlike the real metal; the moments lower that metal by about 8 meV per Sr atom), fcc Yb and F₂ molecules.", "Our list of phases has no other structure of this formula, so none was compared.", "r²SCAN binds trivalent Yb too weakly, by about 0.6 eV for each Yb atom beyond its usual error, and divalent YbCl₂ by 0.4, in our tests against measurement."], "caution": "Some of these results are doubtful; see the notes after them.", "structure": {"cell": {"a": 4.056, "c": 28.747}, "sites": [["Sr", "4e", 0, 0, 0.1993], ["Sr", "4e", 0, 0, 0.4021], ["Yb", "2a", 0, 0, 0], ["F", "4d", 0, 0.5, 0.25], ["F", "8g", 0, 0.5, 0.0471], ["F", "8g", 0, 0.5, 0.1485]], "relaxed_in": "r²SCAN", "before_relaxation": {"source": "a guess, made by putting other elements into another crystal's structure, and relaxing or resizing it with learned potentials", "space_group": "I4/mmm", "cell": {"a": 4.044, "c": 28.686}, "sites": [["Sr", "4e", 0, 0, 0.199], ["Sr", "4e", 0, 0, 0.4022], ["Yb", "2a", 0, 0, 0], ["F", "4d", 0, 0.5, 0.25], ["F", "8g", 0, 0.5, 0.0462], ["F", "8g", 0, 0.5, 0.1482]]}}, "values": {"formation_energy_eV_per_atom": -4.192, "energy_above_hull_meV_per_atom": 5, "cohesive_energy_eV_per_atom": 5.39, "band_gap_eV": 0.0, "states_at_fermi_level_per_eV_per_atom": 0.14, "unenhanced_sommerfeld_coefficient_mJ_per_K2_per_mol_of_atoms": 0.33, "density_g_per_cm3": 5.01, "volume_Å3_per_atom": 15.77, "magnetic_order": "none", "formation_energy_with_spin_orbit_eV_per_atom": -4.184, "band_gap_with_spin_orbit_eV": 0.0, "states_at_fermi_level_with_spin_orbit_per_eV_per_atom": 0.53, "dimensions_of_bonding": 3, "is_polar": false, "nearest_neighbours_Å": {"Yb–F": 2.44, "Sr–F": 2.5}, "neighbours": {"Sr1": "8 F at 2.50 Å [SrF₈ cube]", "Sr2": "8 F at 2.50 Å [SrF₈ cube]", "Yb": "8 F at 2.44 Å [YbF₈ cube]", "F1": "4 Sr at 2.50 Å", "F2": "2 Yb at 2.44 Å and 2 Sr at 2.50 Å", "F3": "4 Sr at 2.50 Å"}, "lowest_mixture_of_other_formulas": [{"formula": "SrF2", "space_group": "Fm-3m", "share_of_atoms": 0.8, "formation_energy_eV_per_atom": -4.24, "structure_is_from": "the Materials Project"}, {"formula": "YbF2", "space_group": "Fm-3m", "share_of_atoms": 0.2, "formation_energy_eV_per_atom": -4.026, "structure_is_by_analogy": true}], "energy_above_that_mixture_meV_per_atom": 5}, "notes_on_the_results": {"notes": ["The states at the Fermi level are averaged over about 0.1 eV. Its bands overlap so little that this average may be what gives it most of them, so they and the Sommerfeld coefficient are only rough.", "Through its 8 F, Sr1 shares edges with 12 Sr. Through its 8 F, Sr2 shares edges with 8 Sr and 4 Yb. Through its 8 F, Yb shares edges with 8 Sr and 4 Yb.", "The relaxed crystal is itself among the listed phases, one built by analogy with a form of BaSr₄Cl₁₀.", "No moments survive from a start with parallel spins.", "It has no gap, as the valence and conduction bands overlap, by at least 0.04 eV. r²SCAN puts ytterbium's filled 4f states too high, which often closes a gap. In that functional the crystal's electrons nearly fill whole bands, so the real one may well be a semiconductor.", "With spin–orbit coupling it has no gap, as the valence and conduction bands overlap by at least 0.02 eV. Without it there is none, as they overlap by at least 0.04 eV. The two overlaps come from different k-points, so a change in them needn't all be the coupling's. Spin–orbit coupling's change in the states at the Fermi level is so large that it may come from a sharp peak in the density of states, and is then unreliable."]}, "run_times": {"relaxation_and_ground_state": ["The learned potential PET-MAD, first guess at the structure, which DFT may not use (15 atoms): 14 s on 4 vCPUs (AMD EPYC).", "r²SCAN single point, 4 runs (15 atoms): from 4 s (81 k-points, light settings) to 23 s (400 k-points) on 4 vCPUs, summing to 61 s.", "r²SCAN relaxation (15 atoms, 243 k-points, 5 steps): 6 s on 16 vCPUs (AMD EPYC).", "r²SCAN single point with band energies, 2 runs (15 atoms, 200 k-points): 8 s (bands at 293 k-points) and 16 s (bands at 106 k-points) on 16 vCPUs.", "r²SCAN single point with band energies (15 atoms, 200 k-points, bands at 24 k-points): 28 s on 4 vCPUs (Intel Xeon).", "r²SCAN single point with density of states (15 atoms, 81 k-points, 648-point k-mesh for the density of states): 5 s on 16 vCPUs (AMD EPYC).", "r²SCAN+SOC single point with density of states (15 atoms, 81 k-points, 648-point k-mesh for the density of states): 40 s on 16 vCPUs (AMD EPYC).", "r²SCAN+SOC single point with band energies (15 atoms, 81 k-points, bands at 9 k-points): 5 s on 16 vCPUs (AMD EPYC).", "Together these used 28 vCPU-minutes."]}}